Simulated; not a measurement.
{"formula": "Ti2NiAs", "space_group": "P2_1/m", "property": "Bader charges", "method": {"name": "r²SCAN, with Bader's analysis of the density", "program": "our DFT code", "known_error": "In our tests on over 100 crystals, our DFT code's and VASP's mean charges of an element differed by 0.01 e in the median, and by about 0.3 e at most, in perchlorates, where our DFT code's match a calculation with all the electrons."}, "notes": ["A Bader charge is not an oxidation state: in a salt it's usually smaller, and in an alloy it also counts how the atoms share the space.", "Our own script averages the atoms' charges, and gives any maximum of the density on a bond between two like atoms of a non-metal or metalloid to those atoms.", "Electrons between the atoms, as in an electride, count as an atom's unless the density has a maximum there."], "structure": {"cell": {"a": 4.995, "b": 3.566, "c": 7.084, "beta": 109.82}, "sites": [["Ti", "2e", 0.203, 0.25, 0.4219], ["Ti", "2e", 0.7316, 0.25, 0.9323], ["Ni", "2e", 0.1332, 0.25, 0.8028], ["As", "2e", 0.6297, 0.25, 0.2928]], "relaxed_in": "r²SCAN", "starting_structure": "a calculated one from the Alexandria database"}, "values": {"mean_charges_e": {"Ti": 1.37, "Ni": -1.28, "As": -1.47}, "mean_basin_volumes_Å3": {"Ti": 10.6, "Ni": 17.1, "As": 21.0}}, "ground_state": {"method": "r²SCAN", "program": "our DFT code", "energy_above_hull_meV_per_atom": 71, "magnetic_order": "none"}, "run_times": {"this_property": ["Our DFT code, r²SCAN single point with Bader charges (8 atoms, 756 k-points): 19 s on 16 vCPUs (AMD EPYC)."]}}